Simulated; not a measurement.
{"formula": "Ca6Tl5Sn", "space_group": "Cmmm", "property": "plasma frequency and Fermi velocity", "method": {"name": "r²SCAN", "program": "The DFT code and BoltzTraP2 26.3.1", "known_error": "In our tests on 28 metals, its plasma frequencies missed the measured ones by 13% in the median and were mostly too high, most of all in the magnets Fe and FeSn, at 1.7 and 2.6 times the measured."}, "notes": ["BoltzTraP2 interpolated the bands from 4836 irreducible k-points. The sums over the Fermi surface are at 300 K, without spin–orbit coupling. The plasma frequency is Drude's, unscreened. All electrons are taken to have one mean free path λ, which isn't calculated. Correlations that make electrons heavier are left out."], "values": {"plasma_frequency_eV": 5.26, "rms_fermi_velocity_1e5_m_per_s": 8.2, "resistivity_times_mean_free_path_1e-16_ohm_m2": 15.3, "lowest_plasma_frequency_eV": 4.33, "highest_plasma_frequency_eV": 5.72, "resistivity_times_mean_free_path_along_best_axis_1e-16_ohm_m2": 13.0, "resistivity_times_mean_free_path_along_worst_axis_1e-16_ohm_m2": 21.4}, "structure": {"cell": {"a": 5.467, "b": 16.433, "c": 7.664}, "sites": [["Ca", "4k", 0, 0, 0.2541], ["Ca", "8n", 0, 0.3352, 0.2497], ["Tl", "2b", 0.5, 0, 0], ["Tl", "4i", 0, 0.167, 0], ["Tl", "4j", 0, 0.1725, 0.5], ["Sn", "2c", 0.5, 0, 0.5]], "relaxed_in": "r²SCAN", "starting_structure": "a calculated one from the Alexandria database"}, "ground_state": {"method": "r²SCAN", "program": "dft", "energy_above_hull_meV_per_atom": 9, "magnetic_order": "none"}, "notes_on_the_results": {"notes": ["The plasma frequency is 5.72 eV along a, 5.60 along b and 4.33 along c, with a root mean square of 5.26. On their own k-mesh, these sums have 0.45 states per eV and atom at the Fermi level.", "The resistivity times λ is 13.0 × 10⁻¹⁶ Ω m² along a, 13.8 along b and 21.4 along c, with a harmonic mean of 15.3."]}, "run_times": {"this_property": ["r²SCAN single point with band energies, 12 runs (12 atoms, 144 k-points): from 15 s (bands at 50 k-points) to 4.1 min (bands at 1,836 k-points) on 16 vCPUs (Intel Xeon), summing to 16 min.", "BoltzTraP2, band interpolation and Boltzmann transport, 5 runs (12 atoms, 8 bands): from 5 s (50 irreducible k-points) to 19 s (1,836 irreducible k-points) on 4 vCPUs (AMD EPYC), summing to 44 s.", "BoltzTraP2, band interpolation and Boltzmann transport (12 atoms, 8 bands, 4,836 irreducible k-points): 74 s on 32 vCPUs (AMD EPYC).", "Together these used 4.8 vCPU-hours."]}}